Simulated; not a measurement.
{"material": "monolayer GaS on NiTe₂", "family": "contacts to monolayer semiconductors", "design": {"channel": "GaS", "contact": "NiTe2", "face": null}, "system": "monolayer GaS on NiTe₂", "channel": "GaS", "contact": "NiTe₂", "contact_structure": "1T", "contact_face": "(0001)", "method": "One unstrained sheet on a slab of the contact, relaxed in r²SCAN+rVV10 by our DFT code, with 0.1 eV of Gaussian smearing, from a structure that the learned potential PET-MAD had chosen and relaxed. The free sheet's HSE06 band edges, with spin–orbit shifts from r²SCAN in VASP, are placed by the electrostatic potential at the sheet's innermost atoms. The values are the cells' weighted mean.", "check_against_measurements": {"summary": "Against published spectra of 18 monolayers on clean conductors (such as those of Bruix et al.), hole barriers were 0.20 eV off (root mean square, and 0.64 at worst), and the change from one channel to another 0.13 eV off, while three monolayer transistors' electron barriers (Xing et al. and Liu et al.) were 0.16 to 0.63 eV under the calculated ones. The change from one contact to another is much less sure: in those spectra it was 0.23 eV off, no better than predicting no change (0.20), and in devices, mostly of thicker flakes that were calculated as one sheet, it was 0.34 eV off against 0.42, a gain that rests on one laboratory's series, with only 5 of 14 large calculated changes measured at half their size or more. One more measured contact gave no result, as its relaxation didn't settle. A later comparison, with one spectrum each of MoSSe, WSSe, PtTe₂, phosphorene, arsenene and PbI₂ (such as that of Sakano et al.), was worse: their hole barriers were 0.38 eV off (0.73 for phosphorene), and a change of channel 0.41 eV, against 0.73 for predicting none. Beyond those, only the dichalcogenides of Mo and W, PtSe₂, InSe and GaSe were compared. The other properties, the metallic compounds and most of the other contacts weren't.", "properties": {"electron barrier": {"bar": "missed, with an error of 0.23 eV in a change of contact in spectra, against 0.20 for predicting no change, though it met the bar in devices and, over all the spectra, for a change of channel", "least_change_taken_as_resolved": "0.45 eV"}, "hole barrier": {"bar": "missed, with an error of 0.23 eV in a change of contact in spectra, against 0.20 for predicting no change, though it met the bar in devices and, over all the spectra, for a change of channel", "least_change_taken_as_resolved": "0.45 eV"}}, "failed": {"a barrier's change between two contacts, against spectra": "an error in a change of 0.23 eV, against a bar of 0.40 and 0.20 for predicting no change, though it beat that against devices"}}, "limits": "This is an ideal, clean and static contact to an undoped sheet, unlike a metal that is evaporated straight onto one. The free sheet's edges are moved rigidly, which leaves out the contact's screening of the gap and the mixing of their states. Barriers read from transistors can be far lower. Only pure Fe, Co and Ni have spin, and no charge density wave is looked for, though a contact's free top layer can relax into one. The sheet can shift one thin slab's work function by up to about 0.3 eV.", "definitions": "The electron barrier is the sheet's conduction edge less the Fermi level, and the hole barrier the Fermi level less its valence edge. The spacing is between the two facing planes of atoms. The work of separation parts the two without letting either relax.", "free_sheet": {"structure": "GaSe type", "lattice_A": [3.576, 3.576], "ionisation_energy_eV": 6.808, "electron_affinity_eV": 3.534}, "values": {"electron_barrier_eV": 0.984, "hole_barrier_eV": 2.29, "work_function_of_slab_underside_eV": 4.653, "vacuum_level_change_on_adding_sheet_eV": -0.128, "rigid_work_of_separation_J_per_m2": 0.235, "spacing_between_outer_planes_A": 3.561}, "cells": [{"contact_thickness": "2 layers", "contact_strains": [-0.0334, -0.0334], "area_A2": 143.96, "weight": 0.264, "values": {"electron_barrier_eV": 1.003, "hole_barrier_eV": 2.271, "work_function_of_slab_underside_eV": 4.644, "vacuum_level_change_on_adding_sheet_eV": -0.101, "rigid_work_of_separation_J_per_m2": 0.237, "spacing_between_outer_planes_A": 3.617}, "largest_force_eV_per_A": 0.008, "structure_from_learned_potential": {"cell_A": [[-3.576, 12.387, 0.0], [-8.94, -9.291, 0.0], [0.0, 0.0, 30.608]], "symbols": ["Ga", "Ga", "S", "S", "Ga", "Ga", "S", "S", "Ga", "Ga", "S", "S", "Ga", "Ga", "S", "S", "Ga", "Ga", "S", "S", "Ga", "Ga", "S", "S", "Ga", "Ga", "S", "S", "Ga", "Ga", "S", "S", "Ga", "Ga", "S", "S", "Ga", "Ga", "S", "S", "Ga", "Ga", "S", "S", "Ga", "Ga", "S", "S", "Ga", "Ga", "S", "S", "Te", "Te", "Te", "Te", "Te", "Te", "Te", "Te", "Te", "Te", "Te", "Te", "Ni", "Ni", "Ni", "Ni", "Ni", "Ni", "Ni", "Ni", "Ni", "Ni", "Ni", "Ni", "Te", "Te", "Te", "Te", "Te", "Te", "Te", "Te", "Te", "Te", "Te", "Te", "Te", "Te", "Te", "Te", "Te", "Te", "Te", "Te", "Te", "Te", "Te", "Te", "Ni", "Ni", "Ni", "Ni", "Ni", "Ni", "Ni", "Ni", "Ni", "Ni", "Ni", "Ni", "Te", "Te", "Te", "Te", "Te", "Te", "Te", "Te", "Te", "Te", "Te", "Te"], "positions_A": [[-11.316, 1.2, 22.537], [-11.312, 1.205, 20.092], [-11.32, 3.27, 23.601], [-11.303, 3.258, 18.984], [-13.106, 4.292, 22.509], [-13.107, 4.291, 20.055], [-13.116, 6.355, 23.594], [-13.123, 6.356, 18.967], [-14.905, 7.384, 22.516], [-14.914, 7.375, 20.065], [-14.908, 9.448, 23.605], [-14.919, 9.461, 19.016], [-9.527, 4.293, 22.519], [-9.52, 4.295, 20.068], [-9.534, 6.357, 23.599], [-9.537, 6.355, 18.966], [-11.324, 7.38, 22.519], [-11.33, 7.371, 20.068], [-11.319, 9.445, 23.604], [-11.341, 9.438, 18.992], [-13.112, 10.478, 22.54], [-13.116, 10.47, 20.096], [-13.103, 12.55, 23.608], [-13.105, 12.537, 19.022], [-7.751, 7.392, 22.516], [-7.758, 7.398, 20.064], [-7.746, 9.456, 23.596], [-7.75, 9.459, 18.967], [-9.536, 10.478, 22.516], [-9.54, 10.477, 20.064], [-9.526, 12.546, 23.592], [-9.535, 12.534, 18.963], [-11.313, 13.579, 22.522], [-11.302, 13.579, 20.074], [-11.318, 15.647, 23.596], [-11.315, 15.64, 18.974], [-4.179, 7.395, 22.536], [-4.188, 7.403, 20.091], [-4.174, 9.464, 23.605], [-4.162, 9.471, 19.01], [-5.961, 10.491, 22.515], [-5.969, 10.503, 20.064], [-5.959, 12.559, 23.587], [-5.953, 12.557, 18.954], [-7.746, 13.582, 22.501], [-7.747, 13.582, 20.044], [-7.754, 15.643, 23.589], [-7.76, 15.651, 18.955], [-9.536, 16.684, 22.511], [-9.535, 16.689, 20.058], [-9.544, 18.745, 23.601], [-9.541, 18.765, 18.98], [-0.02, -0.0, 15.49], [-1.761, 6.205, 15.47], [-2.668, 2.584, 15.503], [-3.586, -1.024, 15.503], [-4.463, -4.643, 15.515], [-4.472, 8.762, 15.472], [-5.346, 5.159, 15.497], [-6.258, 1.58, 15.498], [-7.141, -2.029, 15.488], [-8.033, -5.662, 15.509], [-8.953, 4.144, 15.508], [-9.846, 0.54, 15.462], [-2.094, 0.518, 14.093], [-3.864, 6.706, 14.079], [-4.755, 3.105, 14.094], [-5.661, -0.492, 14.092], [-6.548, -4.118, 14.109], [-2.99, -3.094, 14.098], [-7.446, 5.684, 14.112], [-8.343, 2.089, 14.089], [-9.228, -1.532, 14.073], [-1.175, 4.128, 14.094], [-7.454, -7.735, 14.105], [-2.992, 10.328, 14.073], [-1.507, -1.544, 12.716], [-3.262, 4.645, 12.717], [-4.17, 1.047, 12.716], [-5.072, -2.564, 12.728], [-5.957, -6.184, 12.74], [-5.962, 7.231, 12.728], [-6.844, 3.632, 12.727], [-7.743, 0.027, 12.714], [-8.63, -3.607, 12.724], [-0.595, 2.064, 12.724], [-10.434, 2.596, 12.72], [-2.383, 8.265, 12.708], [0.0, 0.0, 9.782], [-1.788, 6.194, 9.782], [-2.682, 2.581, 9.782], [-3.576, -1.032, 9.782], [-4.47, -4.645, 9.782], [-4.47, 8.774, 9.782], [-5.364, 5.161, 9.782], [-6.258, 1.548, 9.782], [-7.152, -2.065, 9.782], [-8.046, -5.678, 9.782], [-8.94, 4.129, 9.782], [-9.834, 0.516, 9.782], [-2.086, 0.516, 8.412], [-3.874, 6.71, 8.412], [-4.768, 3.097, 8.412], [-5.662, -0.516, 8.412], [-6.556, -4.129, 8.412], [-2.98, -3.097, 8.412], [-7.45, 5.678, 8.412], [-8.344, 2.065, 8.412], [-9.238, -1.548, 8.412], [-1.192, 4.129, 8.412], [-7.45, -7.742, 8.412], [-2.98, 10.323, 8.412], [-1.49, -1.548, 7.0], [-3.278, 4.645, 7.0], [-4.172, 1.032, 7.0], [-5.066, -2.581, 7.0], [-5.96, -6.194, 7.0], [-5.96, 7.226, 7.0], [-6.854, 3.613, 7.0], [-7.748, 0.0, 7.0], [-8.642, -3.613, 7.0], [-0.596, 2.065, 7.0], [-10.43, 2.581, 7.0], [-2.384, 8.258, 7.0]]}, "structure_after_dft": {"cell_A": [[-3.576, 12.387, 0.0], [-8.94, -9.291, 0.0], [0.0, 0.0, 30.608]], "symbols": ["Ga", "Ga", "S", "S", "Ga", "Ga", "S", "S", "Ga", "Ga", "S", "S", "Ga", "Ga", "S", "S", "Ga", "Ga", "S", "S", "Ga", "Ga", "S", "S", "Ga", "Ga", "S", "S", "Ga", "Ga", "S", "S", "Ga", "Ga", "S", "S", "Ga", "Ga", "S", "S", "Ga", "Ga", "S", "S", "Ga", "Ga", "S", "S", "Ga", "Ga", "S", "S", "Te", "Te", "Te", "Te", "Te", "Te", "Te", "Te", "Te", "Te", "Te", "Te", "Ni", "Ni", "Ni", "Ni", "Ni", "Ni", "Ni", "Ni", "Ni", "Ni", "Ni", "Ni", "Te", "Te", "Te", "Te", "Te", "Te", "Te", "Te", "Te", "Te", "Te", "Te", "Te", "Te", "Te", "Te", "Te", "Te", "Te", "Te", "Te", "Te", "Te", "Te", "Ni", "Ni", "Ni", "Ni", "Ni", "Ni", "Ni", "Ni", "Ni", "Ni", "Ni", "Ni", "Te", "Te", "Te", "Te", "Te", "Te", "Te", "Te", "Te", "Te", "Te", "Te"], "positions_A": [[-11.316, 1.201, 22.536], [-11.311, 1.205, 20.103], [-11.319, 3.27, 23.598], [-11.306, 3.262, 19.012], [-13.107, 4.294, 22.513], [-13.106, 4.295, 20.073], [-13.113, 6.356, 23.593], [-13.117, 6.36, 19.0], [-14.903, 7.387, 22.519], [-14.907, 7.383, 20.081], [-14.904, 9.449, 23.602], [-14.91, 9.462, 19.035], [-9.528, 4.295, 22.521], [-9.522, 4.296, 20.083], [-9.533, 6.358, 23.599], [-9.533, 6.356, 18.997], [-11.322, 7.383, 22.522], [-11.324, 7.377, 20.084], [-11.316, 9.447, 23.6], [-11.331, 9.443, 19.019], [-13.109, 10.481, 22.54], [-13.11, 10.476, 20.108], [-13.102, 12.552, 23.604], [-13.103, 12.541, 19.041], [-7.749, 7.392, 22.52], [-7.753, 7.395, 20.081], [-7.743, 9.456, 23.594], [-7.743, 9.457, 19.0], [-9.532, 10.482, 22.519], [-9.534, 10.479, 20.08], [-9.524, 12.548, 23.591], [-9.532, 12.538, 18.998], [-11.314, 13.582, 22.525], [-11.306, 13.581, 20.089], [-11.318, 15.648, 23.596], [-11.315, 15.642, 19.004], [-4.176, 7.395, 22.535], [-4.181, 7.4, 20.101], [-4.172, 9.463, 23.601], [-4.159, 9.468, 19.03], [-5.959, 10.493, 22.518], [-5.961, 10.499, 20.079], [-5.958, 12.558, 23.588], [-5.95, 12.557, 18.988], [-7.744, 13.584, 22.505], [-7.743, 13.584, 20.063], [-7.75, 15.644, 23.589], [-7.754, 15.652, 18.991], [-9.535, 16.683, 22.516], [-9.534, 16.686, 20.077], [-9.541, 18.744, 23.599], [-9.538, 18.758, 19.01], [-0.027, -0.008, 15.391], [-1.77, 6.196, 15.369], [-2.676, 2.577, 15.399], [-3.588, -1.024, 15.4], [-4.468, -4.641, 15.415], [-4.475, 8.761, 15.375], [-5.347, 5.151, 15.399], [-6.259, 1.568, 15.396], [-7.149, -2.031, 15.388], [-8.045, -5.669, 15.407], [-8.954, 4.134, 15.409], [-9.85, 0.53, 15.365], [-2.097, 0.516, 13.99], [-3.871, 6.704, 13.985], [-4.761, 3.1, 13.994], [-5.664, -0.498, 13.991], [-6.555, -4.12, 14.017], [-2.992, -3.094, 14.002], [-7.45, 5.681, 14.022], [-8.347, 2.081, 13.996], [-9.235, -1.537, 13.977], [-1.185, 4.124, 13.994], [-7.458, -7.74, 14.013], [-2.995, 10.325, 13.979], [-1.508, -1.548, 12.646], [-3.27, 4.642, 12.646], [-4.174, 1.041, 12.643], [-5.074, -2.573, 12.662], [-5.961, -6.189, 12.681], [-5.968, 7.226, 12.664], [-6.852, 3.627, 12.662], [-7.747, 0.019, 12.644], [-8.635, -3.613, 12.656], [-0.596, 2.06, 12.654], [-10.436, 2.591, 12.655], [-2.388, 8.26, 12.639], [0.0, 0.0, 9.825], [-1.788, 6.194, 9.825], [-2.682, 2.581, 9.825], [-3.576, -1.032, 9.825], [-4.47, -4.645, 9.825], [-4.47, 8.774, 9.825], [-5.364, 5.161, 9.825], [-6.258, 1.548, 9.825], [-7.152, -2.065, 9.825], [-8.046, -5.678, 9.825], [-8.94, 4.129, 9.825], [-9.834, 0.516, 9.825], [-2.086, 0.516, 8.481], [-3.874, 6.71, 8.481], [-4.768, 3.097, 8.481], [-5.662, -0.516, 8.481], [-6.556, -4.129, 8.481], [-2.98, -3.097, 8.481], [-7.45, 5.678, 8.481], [-8.344, 2.065, 8.481], [-9.238, -1.548, 8.481], [-1.192, 4.129, 8.481], [-7.45, -7.742, 8.481], [-2.98, 10.323, 8.481], [-1.49, -1.548, 7.083], [-3.278, 4.645, 7.083], [-4.172, 1.032, 7.083], [-5.066, -2.581, 7.083], [-5.96, -6.194, 7.083], [-5.96, 7.226, 7.083], [-6.854, 3.613, 7.083], [-7.748, 0.0, 7.083], [-8.642, -3.613, 7.083], [-0.596, 2.065, 7.083], [-10.43, 2.581, 7.083], [-2.384, 8.258, 7.083]]}}, {"contact_thickness": "2 layers", "contact_strains": [0.012, 0.012], "area_A2": 210.41, "weight": 0.736, "values": {"electron_barrier_eV": 0.977, "hole_barrier_eV": 2.297, "work_function_of_slab_underside_eV": 4.657, "vacuum_level_change_on_adding_sheet_eV": -0.138, "rigid_work_of_separation_J_per_m2": 0.234, "spacing_between_outer_planes_A": 3.541}, "largest_force_eV_per_A": 0.017, "structure_from_learned_potential": {"cell_A": [[-1.788, -15.484, 0.0], [12.516, -9.291, 0.0], [0.0, 0.0, 29.976]], "symbols": ["Ga", "Ga", "S", "S", "Ga", "Ga", "S", "S", "Ga", "Ga", "S", "S", "Ga", "Ga", "S", "S", "Ga", "Ga", "S", "S", "Ga", "Ga", "S", "S", "Ga", "Ga", "S", "S", "Ga", "Ga", "S", "S", "Ga", "Ga", "S", "S", "Ga", "Ga", "S", "S", "Ga", "Ga", "S", "S", "Ga", "Ga", "S", "S", "Ga", "Ga", "S", "S", "Ga", "Ga", "S", "S", "Ga", "Ga", "S", "S", "Ga", "Ga", "S", "S", "Ga", "Ga", "S", "S", "Ga", "Ga", "S", "S", "Ga", "Ga", "S", "S", "Te", "Te", "Te", "Te", "Te", "Te", "Te", "Te", "Te", "Te", "Te", "Te", "Te", "Te", "Te", "Te", "Ni", "Ni", "Ni", "Ni", "Ni", "Ni", "Ni", "Ni", "Ni", "Ni", "Ni", "Ni", "Ni", "Ni", "Ni", "Ni", "Te", "Te", "Te", "Te", "Te", "Te", "Te", "Te", "Te", "Te", "Te", "Te", "Te", "Te", "Te", "Te", "Te", "Te", "Te", "Te", "Te", "Te", "Te", "Te", "Te", "Te", "Te", "Te", "Te", "Te", "Te", "Te", "Ni", "Ni", "Ni", "Ni", "Ni", "Ni", "Ni", "Ni", "Ni", "Ni", "Ni", "Ni", "Ni", "Ni", "Ni", "Ni", "Te", "Te", "Te", "Te", "Te", "Te", "Te", "Te", "Te", "Te", "Te", "Te", "Te", "Te", "Te", "Te"], "positions_A": [[8.335, -27.134, 21.888], [8.322, -27.123, 19.438], [8.35, -25.071, 22.968], [8.352, -25.068, 18.329], [6.562, -24.046, 21.884], [6.563, -24.045, 19.428], [6.55, -21.981, 22.967], [6.537, -21.97, 18.353], [4.764, -20.941, 21.891], [4.756, -20.933, 19.44], [4.772, -18.876, 22.968], [4.776, -18.866, 18.349], [13.71, -30.252, 21.891], [13.706, -30.261, 19.44], [13.715, -28.183, 22.969], [13.708, -28.197, 18.356], [11.933, -27.142, 21.896], [11.941, -27.139, 19.449], [11.931, -25.075, 22.968], [11.941, -25.084, 18.347], [10.142, -24.05, 21.886], [10.142, -24.053, 19.431], [10.136, -21.988, 22.971], [10.124, -21.992, 18.337], [8.347, -20.962, 21.894], [8.342, -20.973, 19.447], [8.353, -18.887, 22.956], [8.357, -18.895, 18.393], [6.562, -17.846, 21.891], [6.56, -17.838, 19.443], [6.563, -15.783, 22.971], [6.567, -15.786, 18.33], [4.772, -14.768, 21.885], [4.767, -14.779, 19.432], [4.766, -12.696, 22.958], [4.752, -12.697, 18.38], [15.497, -27.142, 21.886], [15.493, -27.136, 19.431], [15.496, -25.078, 22.969], [15.492, -25.079, 18.323], [13.716, -24.04, 21.884], [13.722, -24.036, 19.43], [13.704, -21.978, 22.969], [13.7, -21.964, 18.341], [11.916, -20.95, 21.886], [11.908, -20.946, 19.43], [11.927, -18.887, 22.97], [11.928, -18.887, 18.328], [10.148, -17.85, 21.888], [10.159, -17.844, 19.436], [10.132, -15.787, 22.972], [10.134, -15.785, 18.331], [8.35, -14.755, 21.884], [8.35, -14.752, 19.427], [8.347, -12.694, 22.973], [8.342, -12.69, 18.328], [6.562, -11.667, 21.89], [6.562, -11.668, 19.44], [6.567, -9.599, 22.967], [6.567, -9.609, 18.346], [4.785, -8.558, 21.892], [4.795, -8.553, 19.442], [4.772, -6.496, 22.976], [4.773, -6.495, 18.337], [15.491, -20.946, 21.895], [15.481, -20.942, 19.448], [15.504, -18.877, 22.964], [15.517, -18.872, 18.37], [13.711, -17.852, 21.887], [13.706, -17.85, 19.432], [13.706, -15.789, 22.972], [13.697, -15.787, 18.34], [11.919, -14.759, 21.891], [11.914, -14.762, 19.442], [11.919, -12.685, 22.955], [11.918, -12.675, 18.396], [8.037, -18.562, 14.929], [4.904, -16.255, 14.948], [1.802, -13.951, 14.95], [-1.322, -11.593, 14.958], [8.494, -14.707, 14.959], [5.386, -12.37, 14.933], [2.213, -10.067, 14.944], [-0.886, -7.739, 14.948], [8.94, -10.826, 14.949], [5.81, -8.508, 14.949], [2.682, -6.181, 14.956], [-0.439, -3.884, 14.928], [9.402, -6.981, 14.952], [6.264, -4.651, 14.951], [3.14, -2.29, 14.95], [-0.022, 0.012, 14.95], [9.39, -16.765, 13.652], [6.261, -14.452, 13.657], [3.131, -12.128, 13.66], [-0.003, -9.802, 13.64], [9.83, -12.901, 13.658], [6.71, -10.57, 13.645], [3.572, -8.253, 13.663], [0.452, -5.938, 13.644], [10.28, -9.03, 13.64], [7.156, -6.709, 13.657], [4.023, -4.379, 13.664], [0.895, -2.054, 13.66], [8.946, -20.643, 13.668], [5.803, -18.319, 13.65], [2.685, -15.995, 13.635], [-0.444, -13.672, 13.667], [7.152, -16.512, 12.386], [4.029, -14.185, 12.379], [0.897, -11.868, 12.389], [10.277, -18.833, 12.383], [7.599, -12.64, 12.387], [4.469, -10.315, 12.389], [1.345, -7.998, 12.377], [10.731, -14.96, 12.382], [8.049, -8.764, 12.373], [4.917, -6.445, 12.399], [1.792, -4.119, 12.39], [11.176, -11.095, 12.383], [6.71, -20.384, 12.392], [3.573, -18.062, 12.377], [0.445, -15.732, 12.385], [9.839, -22.702, 12.392], [8.046, -18.581, 9.574], [4.917, -16.258, 9.574], [1.788, -13.936, 9.574], [-1.341, -11.613, 9.574], [8.493, -14.71, 9.574], [5.364, -12.387, 9.574], [2.235, -10.065, 9.574], [-0.894, -7.742, 9.574], [8.94, -10.839, 9.574], [5.811, -8.516, 9.574], [2.682, -6.194, 9.574], [-0.447, -3.871, 9.574], [9.387, -6.968, 9.574], [6.258, -4.645, 9.574], [3.129, -2.323, 9.574], [0.0, 0.0, 9.574], [9.387, -16.775, 8.308], [6.258, -14.452, 8.308], [3.129, -12.129, 8.308], [0.0, -9.807, 8.308], [9.834, -12.904, 8.308], [6.705, -10.581, 8.308], [3.576, -8.258, 8.308], [0.447, -5.936, 8.308], [10.281, -9.032, 8.308], [7.152, -6.71, 8.308], [4.023, -4.387, 8.308], [0.894, -2.065, 8.308], [8.94, -20.646, 8.308], [5.811, -18.323, 8.308], [2.682, -16.0, 8.308], [-0.447, -13.678, 8.308], [7.152, -16.516, 7.0], [4.023, -14.194, 7.0], [0.894, -11.871, 7.0], [10.281, -18.839, 7.0], [7.599, -12.645, 7.0], [4.47, -10.323, 7.0], [1.341, -8.0, 7.0], [10.728, -14.968, 7.0], [8.046, -8.774, 7.0], [4.917, -6.452, 7.0], [1.788, -4.129, 7.0], [11.175, -11.097, 7.0], [6.705, -20.388, 7.0], [3.576, -18.065, 7.0], [0.447, -15.742, 7.0], [9.834, -22.71, 7.0]]}, "structure_after_dft": {"cell_A": [[-1.788, -15.484, 0.0], [12.516, -9.291, 0.0], [0.0, 0.0, 29.976]], "symbols": ["Ga", "Ga", "S", "S", "Ga", "Ga", "S", "S", "Ga", "Ga", "S", "S", "Ga", "Ga", "S", "S", "Ga", "Ga", "S", "S", "Ga", "Ga", "S", "S", "Ga", "Ga", "S", "S", "Ga", "Ga", "S", "S", "Ga", "Ga", "S", "S", "Ga", "Ga", "S", "S", "Ga", "Ga", "S", "S", "Ga", "Ga", "S", "S", "Ga", "Ga", "S", "S", "Ga", "Ga", "S", "S", "Ga", "Ga", "S", "S", "Ga", "Ga", "S", "S", "Ga", "Ga", "S", "S", "Ga", "Ga", "S", "S", "Ga", "Ga", "S", "S", "Te", "Te", "Te", "Te", "Te", "Te", "Te", "Te", "Te", "Te", "Te", "Te", "Te", "Te", "Te", "Te", "Ni", "Ni", "Ni", "Ni", "Ni", "Ni", "Ni", "Ni", "Ni", "Ni", "Ni", "Ni", "Ni", "Ni", "Ni", "Ni", "Te", "Te", "Te", "Te", "Te", "Te", "Te", "Te", "Te", "Te", "Te", "Te", "Te", "Te", "Te", "Te", "Te", "Te", "Te", "Te", "Te", "Te", "Te", "Te", "Te", "Te", "Te", "Te", "Te", "Te", "Te", "Te", "Ni", "Ni", "Ni", "Ni", "Ni", "Ni", "Ni", "Ni", "Ni", "Ni", "Ni", "Ni", "Ni", "Ni", "Ni", "Ni", "Te", "Te", "Te", "Te", "Te", "Te", "Te", "Te", "Te", "Te", "Te", "Te", "Te", "Te", "Te", "Te"], "positions_A": [[8.339, -27.136, 21.911], [8.332, -27.129, 19.474], [8.349, -25.073, 22.987], [8.353, -25.071, 18.383], [6.561, -24.046, 21.906], [6.563, -24.047, 19.465], [6.551, -21.982, 22.983], [6.545, -21.975, 18.403], [4.764, -20.944, 21.912], [4.759, -20.94, 19.473], [4.77, -18.879, 22.985], [4.777, -18.873, 18.398], [13.711, -30.25, 21.91], [13.71, -30.256, 19.471], [13.715, -28.183, 22.982], [13.71, -28.191, 18.405], [11.929, -27.142, 21.917], [11.934, -27.141, 19.484], [11.929, -25.076, 22.985], [11.936, -25.082, 18.4], [10.139, -24.048, 21.909], [10.14, -24.051, 19.47], [10.136, -21.986, 22.988], [10.129, -21.989, 18.392], [8.346, -20.958, 21.915], [8.345, -20.965, 19.482], [8.351, -18.886, 22.975], [8.355, -18.892, 18.432], [6.56, -17.846, 21.914], [6.56, -17.842, 19.479], [6.562, -15.784, 22.99], [6.566, -15.785, 18.387], [4.77, -14.765, 21.909], [4.768, -14.773, 19.47], [4.768, -12.696, 22.977], [4.76, -12.697, 18.424], [15.498, -27.141, 21.906], [15.497, -27.138, 19.466], [15.497, -25.08, 22.987], [15.495, -25.08, 18.377], [13.716, -24.042, 21.907], [13.72, -24.04, 19.468], [13.706, -21.98, 22.986], [13.705, -21.971, 18.394], [11.918, -20.949, 21.908], [11.915, -20.947, 19.468], [11.926, -18.887, 22.988], [11.927, -18.889, 18.381], [10.144, -17.849, 21.911], [10.153, -17.847, 19.473], [10.133, -15.788, 22.99], [10.134, -15.787, 18.386], [8.349, -14.755, 21.909], [8.35, -14.754, 19.469], [8.348, -12.693, 22.991], [8.346, -12.692, 18.387], [6.562, -11.663, 21.913], [6.563, -11.667, 19.477], [6.564, -9.597, 22.984], [6.565, -9.607, 18.397], [4.781, -8.556, 21.912], [4.788, -8.554, 19.475], [4.772, -6.496, 22.994], [4.773, -6.497, 18.382], [15.493, -20.946, 21.916], [15.488, -20.945, 19.483], [15.502, -18.878, 22.98], [15.513, -18.877, 18.415], [13.709, -17.852, 21.907], [13.707, -17.851, 19.467], [13.708, -15.79, 22.986], [13.701, -15.787, 18.39], [11.919, -14.758, 21.912], [11.917, -14.761, 19.475], [11.92, -12.688, 22.976], [11.92, -12.68, 18.43], [8.037, -18.569, 14.836], [4.905, -16.259, 14.865], [1.802, -13.949, 14.862], [-1.332, -11.592, 14.866], [8.493, -14.708, 14.871], [5.378, -12.372, 14.842], [2.217, -10.066, 14.847], [-0.887, -7.74, 14.865], [8.937, -10.826, 14.865], [5.809, -8.509, 14.859], [2.682, -6.186, 14.864], [-0.441, -3.882, 14.838], [9.398, -6.976, 14.855], [6.261, -4.65, 14.859], [3.138, -2.297, 14.855], [-0.022, 0.006, 14.861], [9.39, -16.766, 13.563], [6.26, -14.45, 13.568], [3.129, -12.128, 13.563], [-0.002, -9.799, 13.551], [9.831, -12.9, 13.568], [6.709, -10.57, 13.555], [3.573, -8.252, 13.566], [0.451, -5.938, 13.554], [10.278, -9.03, 13.55], [7.154, -6.709, 13.563], [4.024, -4.381, 13.569], [0.894, -2.056, 13.568], [8.944, -20.642, 13.566], [5.804, -18.318, 13.558], [2.686, -15.995, 13.548], [-0.446, -13.672, 13.58], [7.152, -16.511, 12.302], [4.028, -14.191, 12.291], [0.891, -11.869, 12.303], [10.28, -18.831, 12.292], [7.599, -12.641, 12.303], [4.47, -10.316, 12.299], [1.342, -7.998, 12.284], [10.729, -14.963, 12.298], [8.048, -8.767, 12.282], [4.917, -6.446, 12.309], [1.791, -4.124, 12.301], [11.172, -11.094, 12.296], [6.705, -20.385, 12.299], [3.572, -18.061, 12.286], [0.447, -15.733, 12.301], [9.838, -22.707, 12.303], [8.046, -18.581, 9.612], [4.917, -16.258, 9.612], [1.788, -13.936, 9.612], [-1.341, -11.613, 9.612], [8.493, -14.71, 9.612], [5.364, -12.387, 9.612], [2.235, -10.065, 9.612], [-0.894, -7.742, 9.612], [8.94, -10.839, 9.612], [5.811, -8.516, 9.612], [2.682, -6.194, 9.612], [-0.447, -3.871, 9.612], [9.387, -6.968, 9.612], [6.258, -4.645, 9.612], [3.129, -2.323, 9.612], [0.0, 0.0, 9.612], [9.387, -16.775, 8.348], [6.258, -14.452, 8.348], [3.129, -12.129, 8.348], [0.0, -9.807, 8.348], [9.834, -12.904, 8.348], [6.705, -10.581, 8.348], [3.576, -8.258, 8.348], [0.447, -5.936, 8.348], [10.281, -9.032, 8.348], [7.152, -6.71, 8.348], [4.023, -4.387, 8.348], [0.894, -2.065, 8.348], [8.94, -20.646, 8.348], [5.811, -18.323, 8.348], [2.682, -16.0, 8.348], [-0.447, -13.678, 8.348], [7.152, -16.516, 7.047], [4.023, -14.194, 7.047], [0.894, -11.871, 7.047], [10.281, -18.839, 7.047], [7.599, -12.645, 7.047], [4.47, -10.323, 7.047], [1.341, -8.0, 7.047], [10.728, -14.968, 7.047], [8.046, -8.774, 7.047], [4.917, -6.452, 7.047], [1.788, -4.129, 7.047], [11.175, -11.097, 7.047], [6.705, -20.388, 7.047], [3.576, -18.065, 7.047], [0.447, -15.742, 7.047], [9.834, -22.71, 7.047]]}}], "run_times": ["starting structure from the learned potential PET-MAD, 2 runs (124 to 172 atoms): 46 to 53 s each on 16 vCPUs (AMD EPYC).", "r²SCAN+rVV10 relaxation in our DFT code, 2 runs (124 to 172 atoms): 731 to 2,827 s each on 60 vCPUs (AMD EPYC, Intel Xeon).", "r²SCAN+rVV10 single point in our DFT code, 2 runs (124 to 172 atoms): 261 to 521 s each on 60 vCPUs (Intel Xeon).", "r²SCAN+rVV10 single points on the whole and its two parts in our DFT code, 2 runs (124 to 172 atoms): 220 to 265 s each on 60 vCPUs (AMD EPYC, Intel Xeon)."]}